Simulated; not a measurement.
{"formula": "ScMgIr", "space_group": "I4mm", "property": "band gap", "method": {"name": "HSE06, without phonons or spin–orbit coupling, but for the values that name the coupling", "program": "dft", "known_error": "In our tests on nine compounds of Pd, Pt or Ir without moments, none an oxide, fluoride or chloride, HSE06 missed the measured gap by 0.3 eV on average, either way."}, "notes": ["In our tests on eight semiconductors of Ru or Ir, HSE06's gaps were 0.3 eV wider than measured on average, and r²SCAN's were the nearer in six.", "HSE06's band edges were sought on its k-mesh, at points where the ground state's bands lie at or near their edges, and where its own levels pointed to a narrower gap. So a place that symmetry doesn't fix is usually taken from those bands, and is only rough.", "The change that spin–orbit coupling makes to the gap is from HSE06 made self-consistent with it.", "Coordinates of k are in the reciprocal axes of the conventional cell."], "caution": "Some of these results are doubtful; see the notes after them.", "structure": {"cell": {"a": 3.202, "c": 10.788}, "sites": [["Sc", "2a", 0, 0, 0], ["Mg", "2a", 0, 0, 0.2796], ["Ir", "2a", 0, 0, 0.6348]], "relaxed_in": "r²SCAN", "starting_structure": "a calculated one from the Alexandria database"}, "values": {"band_gap_eV": 0.19, "gap_type": "indirect", "valence_top_at": "zone-boundary point k = (0.5, 0.5, 0)", "conduction_bottom_at": "near k = (0.33, 0.08, 0)", "least_direct_gap_eV": 0.24, "least_direct_gap_at": "zone-boundary point k = (0.5, 0.5, 0)", "band_gap_with_spin_orbit_eV": 0.06, "least_direct_gap_with_spin_orbit_eV": 0.14}, "ground_state": {"method": "r²SCAN", "program": "dft", "energy_above_hull_meV_per_atom": 116, "band_gap_eV": 0.0, "band_gap_with_spin_orbit_eV": 0.0, "magnetic_order": "none"}, "notes_on_the_results": {"notes": ["In so narrow a gap the coupling may have inverted the bands, which this calculation doesn't check.", "The remaining notes are on the crystal's structure and ground state.", "The ground state's bands, in r²SCAN, touch or overlap only slightly, and that functional can close a real gap."]}, "run_times": {"this_property": ["HSE06 single point with band energies, 3 runs (3 atoms, 243 k-points): from 11 s to 12 s (both of those: bands at 4 k-points) on 16 vCPUs (Intel Xeon), summing to 35 s.", "HSE06+SOC single point with band energies, 5 runs (3 atoms, 243 k-points): from 56 s (bands at 4 k-points) to 97 s (bands at 15 k-points) on 16 vCPUs (Intel Xeon), summing to 6.1 min.", "Together these used 1.8 vCPU-hours."]}}